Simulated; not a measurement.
{"material": "amorphous Ge₂₆Sb₁₃As₅Se₅₆", "nominal_atomic_percent": {"As": 5.0, "Ge": 26.0, "Sb": 13.0, "Se": 56.0}, "how_its_cells_were_made": "A learned potential (a NEP) cooled 6 melts of about 100 atoms (starting temperature 1200 K) at 0.7 K/ps, under 0.3 GPa, and another, PET-MAD, annealed them. VASP, in r²SCAN+rVV10 without spin, then relaxed each glass's atoms and volume at 0 K. The melts were cooled under a load, which was chosen to bring six trial glasses near their measured densities. So fast a quench leaves more disorder than a real glass has, and the composition may really crystallise or unmix.", "cell": "Number 1 of 6. One cell's values scatter about the glass's.", "atoms_in_the_cell": {"As": 5, "Ge": 26, "Sb": 13, "Se": 56}, "structure": {"method": "A learned potential's quench, last relaxed in r²SCAN+rVV10 by our DFT code.", "cubic_cell_side_angstrom": 14.338, "positions_angstrom": {"As": [[9.59, 6.97, 1.82], [14.0, 2.91, 14.11], [1.88, 6.31, 12.18], [10.78, 4.4, 6.26], [2.55, 13.06, 2.76]], "Ge": [[4.93, 11.19, 12.47], [13.67, 3.66, 4.4], [6.29, 14.28, 9.7], [10.59, 0.15, 10.78], [9.02, 6.17, 5.91], [0.32, 4.88, 1.08], [7.86, 6.25, 8.05], [11.52, 12.64, 7.62], [9.19, 7.08, 10.88], [5.59, 8.54, 11.23], [7.42, 8.17, 1.88], [4.24, 0.22, 3.79], [3.44, 13.64, 0.54], [7.85, 0.41, 3.37], [13.25, 4.07, 12.08], [10.13, 10.31, 0.87], [4.84, 7.72, 7.37], [6.73, 6.61, 14.25], [0.89, 11.16, 0.58], [11.0, 9.13, 7.03], [1.43, 3.51, 9.93], [2.52, 9.27, 1.59], [9.78, 2.44, 11.77], [13.57, 12.02, 8.93], [4.8, 2.26, 2.39], [2.59, 9.48, 4.83]], "Sb": [[5.61, 3.18, 10.4], [13.83, 13.44, 0.66], [10.08, 11.89, 4.21], [3.49, 12.29, 10.51], [7.27, 0.72, 13.38], [4.24, 4.9, 2.41], [2.31, 3.44, 6.67], [12.14, 10.46, 12.02], [1.42, 13.17, 5.95], [5.74, 7.44, 3.9], [9.82, 3.3, 4.0], [14.1, 8.18, 7.87], [11.55, 3.62, 0.84]], "Se": [[10.64, 0.36, 8.34], [6.43, 8.9, 6.09], [9.68, 13.66, 2.32], [6.71, 6.5, 11.74], [13.03, 12.77, 11.17], [9.84, 11.0, 7.97], [5.36, 12.29, 0.24], [8.65, 1.44, 5.35], [0.8, 9.03, 3.4], [3.56, 0.41, 6.05], [8.59, 5.21, 0.58], [13.89, 6.3, 11.54], [0.88, 13.69, 8.44], [12.16, 2.11, 3.29], [2.46, 10.88, 6.72], [10.27, 8.21, 14.18], [10.67, 11.97, 13.61], [4.69, 0.7, 11.33], [7.46, 3.16, 12.41], [9.11, 4.94, 9.57], [1.76, 6.56, 0.24], [0.71, 0.29, 2.58], [11.68, 10.56, 2.67], [11.65, 7.46, 8.55], [8.16, 13.65, 11.2], [7.04, 10.35, 11.65], [1.51, 5.3, 8.41], [4.08, 8.96, 13.05], [9.86, 1.18, 13.9], [1.67, 13.12, 13.31], [6.89, 1.99, 8.57], [7.51, 5.41, 4.24], [2.39, 3.93, 12.07], [7.9, 10.5, 1.75], [3.75, 1.64, 0.3], [2.92, 7.36, 5.95], [12.48, 5.61, 5.09], [6.17, 13.15, 3.82], [10.94, 4.54, 12.45], [0.01, 2.3, 6.25], [4.23, 10.16, 3.24], [8.05, 8.37, 9.03], [9.91, 8.23, 5.12], [4.94, 5.06, 14.29], [5.31, 12.31, 8.76], [12.63, 5.92, 1.51], [13.58, 2.62, 10.23], [0.14, 9.96, 9.74], [2.89, 2.03, 8.79], [14.03, 9.6, 13.57], [1.34, 4.24, 3.18], [12.06, 13.15, 5.35], [7.16, 2.11, 1.88], [13.11, 9.89, 6.18], [5.6, 5.5, 7.88], [4.03, 8.7, 9.4]]}}, "density": {"method": "The volume that VASP's r²SCAN+rVV10 gave after the learned potential's quench.", "known_error": "It was about 4% under the measured density in 32 chalcogenide glasses and films.", "g_per_cm3": 4.66}, "thermal_conductivity": {"method": "Calculated by the harmonic theory of Allen and Feldman, in r²SCAN+rVV10 without spin, by our plane-wave PAW DFT code. That relaxed the cell's atoms again at its volume, to 0.003 eV/Å, and found its force constants by perturbation theory, at 300 eV and Γ. They were interpolated to 4×4×4 wavevectors, with the long-ranged forces of the Born charges. A mode's diffusivity sums its couplings to the others by the heat flux, and we gave that sum's delta function a Gaussian's standard deviation of 0.39 meV, which is four spacings of the lower half of the modes. The modes have Bose–Einstein statistics, and the structure is frozen at every temperature. Anharmonicity, the long free paths of sound waves, any electrons' heat and a film's interfaces are left out.", "known_error": "It usually reads low, and it failed its check on changes. For about 35 chalcogenide glasses and films at room temperature, it gave a median of about 0.75 of the measured value, and 0.6 to 1.15 for eight in ten. Most bulk selenides read about 0.7, as did Ge₂Sb₂Te₅, the best-measured film, while one laboratory's films and two Te-rich glasses mostly read high. It followed the changes among bulk Ge–Ga–Se glasses, but among like tellurides it did worse than assuming none. Other temperatures are unchecked, and many such glasses soften or crystallise below 600 K.", "cautions": ["Some of these results are doubtful; see the notes after them."], "at_300_k_w_per_m_k": 0.157, "along_x_y_and_z_at_300_k_w_per_m_k": [0.153, 0.132, 0.184], "by_temperature_w_per_m_k": {"100 K": 0.141, "150 K": 0.15, "200 K": 0.154, "250 K": 0.155, "300 K": 0.157, "400 K": 0.158, "500 K": 0.158, "600 K": 0.158}, "notes_on_the_results": {"cautions": ["In this cell, some interpolated modes away from Γ are imaginary, and are left out."]}}, "dielectric_response": {"method": "Perturbation theory in r²SCAN+rVV10 by our DFT code, on one shifted k-point, with the ions' part from the harmonic modes at Γ. One soft mode can dominate that part in a cell.", "known_error": "These weren't checked against measurements, and defect levels in a quenched cell's gap can inflate them. In 99 chalcogenide cells the electronic constant was a median 6% above that of a method in VASP, and the static one 9%. In this cell, the program warned that the k-points may be too few for this response.", "electronic_dielectric_constant": 9.44, "static_dielectric_constant": 16.8, "mean_born_charges_e": {"As": 0.43, "Ge": 2.2, "Sb": 2.07, "Se": -1.54}}, "run_times": ["r²SCAN+rVV10 relaxation, perturbation theory with a field and Allen–Feldman sums in our DFT code (100 atoms): 1,095 s on 16 vCPUs (AMD EPYC)."]}